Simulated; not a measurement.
{"material": "amorphous Ge₃₀Se₃₆Te₃₄", "family": "selector and phase-change alloys", "design": {"base": "Ge", "second": "Te", "second_percent": 34, "third": "Se", "third_percent": 36, "fourth": null, "fourth_percent": 0}, "nominal_atomic_percent": {"Ge": 30.0, "Se": 36.0, "Te": 34.0}, "method": "One cell of this glass, which learned potentials quenched from the melt and DFT then relaxed. One cell's values scatter about the glass's. The melts were cooled under a load, which was chosen to bring six trial glasses near their measured densities. So fast a quench leaves more disorder than a real glass has, and the composition may really crystallise or unmix. VASP then calculated the cells in r²SCAN+rVV10 at one k-point, without spin. A learned potential proposes how the ions follow a strain or a field, and directions in which it slides are pinned. That can leave one cell's modulus a fifth too high. The moduli are Voigt's averages, an upper bound. Neighbours are counted within 0.4 Å of the sum of their covalent radii but not across four-membered rings, and their means are over the atoms. The mean bond length averages each kind of bond's median. The formation energy is from the elements' crystals and molecules, with no correction. The electrons' responses are plain r²SCAN's. The spectrum is of independent electrons on a finer mesh, with the empty bands raised by HSE06's shift. Tauc's line is fitted where α is 100,000 to 400,000 per cm. The index is at 1550 nm, from that spectrum alone. The index leaves out the defects' absorption, below the Tauc gap or under 0.25 eV in r²SCAN. A nearly gapless cell's index can be a fifth from the others'.", "check_against_measurements": {"summary": "Against measurements on chalcogenide films and glasses, this method's mean error, and its root-mean-square error in a change, were: density 3% low and 4% (32 cases, and 1 with no value); Young's modulus 14% low and 20% (32 cases); index 7% high and 11% (18 cases); dielectric constant κ 4% high and 24% (8 cases, and 2 with no value); Tauc gap 22% low and 29% (27 cases). Over amorphous materials of all sorts, they were 1% high and 2% for 50 bond lengths, and 1% high and 13% for 53 coordination numbers. Between like materials the Tauc gap did no better than predicting no change. There were too few cases to judge dielectric constant κ. No formation energy or thermal conductivity was compared.", "properties": {"density": {"bar": "met", "least_change_taken_as_resolved": "10%"}, "Young's modulus": {"bar": "missed, with an error in a change of 20%, against a bar of 13% and 44% for predicting no change", "least_change_taken_as_resolved": "22%"}, "refractive index": {"bar": "missed, with an error in a change of 11%, against a bar of 3.5% and 22% for predicting no change", "least_change_taken_as_resolved": "13%"}, "mean bond length": {"bar": "missed, with an error in a change of 2.7% among films, against a bar of 2% and 22% for predicting no change", "least_change_taken_as_resolved": "4%"}, "mean coordination number": {"bar": "missed, with an error in a change of 13% (15% among films), against a bar of 10% and 69% for predicting no change", "least_change_taken_as_resolved": "17%"}}, "failed": {"Tauc gap, between like materials": "an error in a change of 29%, against a bar of 9% and 24% for predicting no change"}}, "atoms_in_the_cell": {"Ge": 30, "Se": 36, "Te": 34}, "density_g_per_cm3": 4.752, "youngs_modulus_gpa": 16.693, "mean_coordination": 2.62, "mean_bond_length_angstrom": 2.52, "formation_energy_ev_per_atom": -0.057, "bulk_modulus_gpa": 12.935, "shear_modulus_gpa": 6.496, "failures": [], "structure_from_the_learned_potential": {"cubic_cell_side_angstrom": 14.761, "positions_angstrom": {"Ge": [[8.067, 14.542, 6.92], [5.159, 4.189, 11.918], [5.359, 8.229, 11.753], [3.146, 14.718, 4.08], [9.624, 12.742, 4.192], [13.606, 1.837, 7.0], [2.945, 9.815, 9.367], [10.997, 8.304, 13.681], [12.788, 5.58, 11.156], [2.41, 7.663, 6.186], [3.971, 4.741, 0.391], [1.955, 13.874, 7.278], [11.439, 14.552, 9.48], [9.964, 11.401, 7.459], [13.809, 2.936, 12.143], [3.539, 11.889, 2.378], [0.103, 6.397, 13.878], [5.191, 13.289, 9.66], [5.639, 13.766, 0.797], [14.59, 1.046, 14.448], [9.464, 9.132, 4.704], [14.625, 10.279, 12.996], [7.528, 6.882, 14.353], [7.409, 14.027, 12.489], [8.69, 7.249, 10.898], [13.85, 5.59, 5.412], [3.169, 0.933, 13.857], [11.91, 0.053, 1.947], [1.437, 11.81, 9.596], [10.267, 11.966, 11.948]], "Se": [[0.01, 12.185, 11.531], [2.621, 13.977, 9.635], [5.321, 1.277, 0.347], [5.368, 13.317, 3.159], [13.651, 0.58, 9.034], [8.137, 10.932, 3.906], [0.313, 0.943, 12.099], [3.116, 3.455, 13.307], [9.919, 5.968, 9.273], [3.96, 12.263, 0.022], [7.748, 13.153, 14.72], [11.311, 12.383, 5.818], [10.732, 12.752, 2.126], [2.984, 6.873, 0.054], [0.294, 4.771, 11.252], [6.792, 8.133, 9.836], [8.419, 0.016, 4.555], [7.781, 12.279, 7.52], [3.875, 10.08, 11.536], [5.233, 14.565, 11.759], [3.912, 6.404, 11.951], [12.067, 0.978, 5.421], [8.051, 12.352, 10.996], [9.565, 9.079, 7.139], [1.668, 1.077, 1.076], [9.992, 9.091, 11.674], [13.459, 3.139, 14.481], [0.357, 12.119, 7.473], [3.875, 9.672, 3.198], [3.909, 13.329, 6.073], [8.337, 5.6, 12.515], [12.199, 6.183, 13.461], [6.458, 8.898, 13.746], [13.122, 13.977, 0.064], [11.772, 3.403, 10.976], [3.066, 3.948, 2.457]], "Te": [[11.627, 11.833, 9.469], [12.92, 4.304, 7.511], [1.302, 12.831, 3.239], [5.27, 4.015, 5.649], [14.532, 8.237, 1.279], [4.956, 7.558, 6.581], [9.851, 1.324, 8.046], [6.732, 2.768, 9.292], [13.372, 4.866, 2.93], [1.483, 10.209, 0.268], [13.821, 0.629, 3.587], [1.709, 9.697, 4.635], [1.403, 1.498, 6.349], [1.684, 5.201, 5.655], [5.179, 2.596, 3.212], [8.811, 5.956, 6.195], [0.258, 8.105, 11.773], [7.868, 7.255, 3.894], [10.18, 1.991, 1.441], [4.107, 3.551, 9.503], [13.321, 8.201, 5.823], [1.789, 6.565, 2.414], [12.15, 7.242, 9.287], [11.162, 0.039, 12.135], [8.821, 1.446, 12.196], [5.688, 0.687, 7.755], [1.339, 7.906, 8.577], [11.867, 8.909, 3.627], [9.572, 7.706, 1.041], [6.522, 4.928, 1.0], [12.367, 10.414, 14.365], [8.014, 3.464, 5.424], [10.679, 3.937, 3.259], [4.714, 10.152, 7.495]]}}, "structure_relaxed_by_dft": {"cubic_cell_side_angstrom": 14.844, "positions_angstrom": {"Ge": [[8.21, 14.473, 7.037], [5.319, 4.529, 12.325], [5.409, 8.467, 11.785], [3.525, 14.826, 4.011], [9.736, 12.77, 4.243], [13.757, 1.708, 7.011], [2.933, 10.072, 9.406], [10.938, 8.419, 13.579], [12.785, 5.666, 11.252], [2.335, 7.793, 6.436], [3.45, 4.709, 0.544], [2.195, 14.051, 7.216], [11.635, 14.428, 9.547], [10.077, 11.291, 7.489], [13.949, 3.072, 12.242], [3.694, 11.831, 2.476], [0.389, 6.694, 14.383], [5.611, 13.024, 9.807], [5.616, 13.733, 0.594], [14.733, 1.133, 14.524], [9.515, 9.057, 4.707], [14.64, 10.515, 12.897], [7.179, 7.132, 14.609], [7.423, 13.95, 12.456], [8.534, 7.183, 10.968], [13.854, 5.608, 5.561], [3.193, 1.111, 13.679], [11.992, 0.207, 2.029], [1.449, 12.042, 9.478], [10.338, 11.889, 11.893]], "Se": [[14.728, 12.338, 11.303], [2.618, 14.142, 9.567], [5.408, 1.182, 0.098], [5.565, 13.346, 3.017], [13.798, 0.511, 9.101], [8.294, 10.927, 3.871], [0.276, 1.02, 12.148], [2.925, 3.654, 13.315], [9.767, 5.759, 9.43], [3.94, 12.107, 0.081], [7.79, 13.114, 14.669], [11.426, 12.28, 5.84], [10.861, 12.933, 2.192], [2.8, 7.041, 0.456], [0.228, 4.929, 11.261], [6.777, 8.234, 9.812], [8.484, 14.776, 4.669], [7.879, 12.148, 7.418], [3.928, 10.331, 11.536], [5.185, 14.347, 11.867], [3.973, 6.65, 12.128], [12.251, 0.785, 5.429], [7.929, 12.428, 10.736], [9.679, 8.973, 7.145], [1.832, 0.843, 0.924], [9.954, 9.009, 11.51], [13.763, 3.29, 14.601], [0.632, 12.253, 7.218], [4.072, 9.615, 3.278], [4.279, 13.654, 6.146], [7.99, 5.704, 12.673], [11.972, 6.283, 13.434], [6.69, 9.283, 13.574], [13.196, 14.21, 0.132], [11.845, 3.428, 11.166], [1.975, 3.856, 2.171]], "Te": [[11.805, 11.677, 9.474], [12.955, 4.154, 7.589], [1.578, 12.933, 3.43], [5.287, 3.595, 5.505], [14.346, 8.704, 1.166], [4.84, 7.575, 6.891], [10.184, 1.066, 7.953], [7.282, 2.7, 9.711], [13.401, 5.014, 3.055], [0.894, 10.934, 0.382], [14.018, 0.722, 3.529], [1.733, 9.328, 4.379], [1.467, 1.532, 6.269], [1.62, 5.295, 5.861], [5.418, 2.443, 2.98], [8.485, 6.019, 6.425], [0.403, 8.192, 12.076], [7.77, 7.264, 4.009], [10.371, 2.219, 1.534], [4.994, 4.198, 9.651], [13.465, 8.272, 5.842], [2.046, 6.343, 3.054], [11.953, 7.046, 9.191], [11.373, 14.615, 12.23], [8.952, 1.225, 12.09], [6.046, 0.649, 8.194], [1.227, 8.174, 8.786], [11.907, 8.744, 3.631], [9.568, 7.9, 0.873], [5.97, 4.694, 1.372], [12.162, 10.758, 13.868], [8.06, 3.419, 5.748], [10.781, 4.068, 3.48], [4.6, 10.273, 7.391]]}}, "run_times": ["melt and quench on a learned NEP in LAMMPS, and an anneal on PET-MAD-S 1.6, 6 runs (100 atoms): 626 to 1,385 s each on 4 vCPUs (AMD EPYC, Intel Xeon).", "r²SCAN+rVV10 relaxation in VASP, 6 runs (100 atoms): 542 to 1,729 s each on 16 vCPUs (AMD EPYC, Intel Xeon).", "r²SCAN response to a field in VASP, 3 runs (100 atoms): 1,876 to 3,770 s each on 16 vCPUs (AMD EPYC, Intel Xeon).", "r²SCAN+rVV10 force constants in VASP, 3 runs (100 atoms): 477 to 847 s each on 16 vCPUs (AMD EPYC, Intel Xeon).", "r²SCAN+rVV10 elastic constants in VASP, 6 runs (100 atoms): 662 to 1,584 s each on 16 vCPUs (AMD EPYC, Intel Xeon).", "HSE06 levels in VASP, 4 runs (100 atoms): 168 to 260 s each on 16 vCPUs (Intel Xeon).", "r²SCAN optical spectrum in VASP, 4 runs (100 atoms): 506 to 596 s each on 16 vCPUs (AMD EPYC, Intel Xeon).", "r²SCAN response to a field in VASP, with no result: 194 s on 16 vCPUs (AMD EPYC)."]}